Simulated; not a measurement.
{"formula": "InAlF6", "space_group": "R-3", "property": "electronic permittivity and Born charges", "method": {"name": "HSE06 perturbation theory, with the ions held, on the structure from r²SCAN", "program": "dft", "known_error": "In our tests of HSE06 on 19 crystals without moments, the electronic permittivity was typically 2% from the measured one, and at worst 35% too low."}, "notes": ["The indices and the reflectance, at normal incidence, hold well below the gap and above the vibrations, and the polarisability is by Clausius and Mossotti's relation. A single permittivity is a mean over directions, and the single index and the reflectance follow from the mean electronic permittivity. The principal indices are listed lowest first, and the birefringence is their spread.", "Tensors have x along a and y in the plane of a and b, and a Born tensor is that of the atom at its site's listed position, with a row for each direction of the field.", "The structure's stability wasn't tested in HSE06.", "The remaining notes are on the crystal's structure and ground state.", "The gap of a halide in r²SCAN is typically 25 to 35% too narrow, by our tests."], "values": {"electronic_permittivity": 2.05, "refractive_index": 1.43, "principal_refractive_indices": [1.429, 1.429, 1.435], "birefringence": 0.006, "reflectance_below_the_gap": 0.031, "electronic_polarisability_Å3_per_formula_unit": 6.18, "electronic_permittivity_tensor": [[2.04, 0, 0], [0, 2.04, 0], [0, 0, 2.06]], "born_charges_e": [{"site": "In", "mean": 3.22, "tensor": [[3.2, -0.12, 0], [0.12, 3.2, 0], [0, 0, 3.24]]}, {"site": "Al", "mean": 3.09, "tensor": [[3.04, 0.32, 0], [-0.32, 3.04, 0], [0, 0, 3.19]]}, {"site": "F", "mean": -1.05, "tensor": [[-1.17, -0.27, 0.39], [-0.2, -0.91, 0.23], [0.38, 0.25, -1.07]]}]}, "structure": {"cell": {"a": 5.067, "c": 13.488}, "sites": [["In", "3a", 0, 0, 0], ["Al", "3b", 0, 0, 0.5], ["F", "18f", 0.027, 0.3944, 0.2441]], "relaxed_in": "r²SCAN", "starting_structure": "a calculated one from the Alexandria database"}, "ground_state": {"method": "r²SCAN", "program": "dft", "energy_above_hull_meV_per_atom": 0, "magnetic_order": "none"}, "run_times": {"this_property": ["HSE06 single point (8 atoms, 3×3×3 k-mesh): 5 s on 16 vCPUs (AMD EPYC).", "HSE06 DFPT permittivity and Born charges with their ground state (8 atoms, 3×3×3 k-mesh, further k-points of its own for the field's response): 15 s on 16 vCPUs (AMD EPYC).", "Together these used 5.3 vCPU-minutes."]}}